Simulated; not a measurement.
{"formula": "LaMgInSe3", "space_group": "Cmcm", "property": "orbital make-up of the electronic states", "method": {"name": "r²SCAN+rVV10, with Löwdin's projections of the states", "program": "our DFT code", "known_error": "In our tests on 61 crystals, our DFT code and VASP agreed within 0.05 eV on a centre and 1 point on a share nine times in ten, but another choice of orbitals often changes a share by 10 to 60% of itself, and typically moves a centre by 0.1 eV, or by 0.3 for an early metal's d and 0.7 for a metal's p."}, "notes": ["Our DFT code projects the states on free atoms' orbitals, made orthogonal by Löwdin's method, and our own script averages over energy, so counts and shares are approximate.", "A shell's centre is the mean energy of the middle 80% of its filled states, over all its element's atoms, and its marks are the means around their 10% and 90% points. Its count includes its share of the bonds, so a formally empty shell has one too.", "Energies are from the valence-band top, and states are counted down to −12 eV, or −17 for La 5d, In 5s, In 5p and Se 4p. A shell may have gaps between its marks, so its centre is a mean and needn't be a level. Weight in a distant band can pull a mark far out, and the centre too.", "The shares of the highest filled and the lowest empty state are means over any states that are degenerate with them. Those within 0.3 eV can differ, since a flatter band nearby can outweigh that state.", "The rest of the states lies in shells that aren't named, such as most elements' outer s, or in no orbital, as between the atoms. Most metals' empty p shells aren't projected on, so their neighbours' counts and shares take in part of that weight.", "The d shell of La is wide enough to take in part of the neighbours' states, so its weight in the filled states can be too high.", "The f shell of La is empty in the free atom, so its count is mixed in from other states, and its weight in the filled states depends much on the projection.", "r²SCAN puts the empty f levels of La too low, so their share of the lowest empty states can be too high.", "These states are calculated without spin–orbit coupling, which would split In 5p and Se 4p.", "The remaining notes are on the crystal's structure and ground state.", "The gap in r²SCAN+rVV10 is typically 20 to 30% too narrow, by our tests."], "values": {"filled_shells": {"La 5d": {"electrons_per_atom": 1.8, "centre_eV": null, "lower_mark_eV": null, "upper_mark_eV": -1.3}, "La 4f": {"electrons_per_atom": 0.2, "centre_eV": -1.46, "lower_mark_eV": -3.2, "upper_mark_eV": -0.5}, "In 5s": {"electrons_per_atom": 1.9, "centre_eV": -2.98, "lower_mark_eV": -4.8, "upper_mark_eV": -0.5}, "In 5p": {"electrons_per_atom": 0.9, "centre_eV": null, "lower_mark_eV": null, "upper_mark_eV": -1.5}, "Se 4p": {"electrons_per_atom": 4.8, "centre_eV": -2.15, "lower_mark_eV": -3.9, "upper_mark_eV": -0.9}}, "shares_within_0.3_eV_of_the_valence_band_top_percent": {"Se 4p": 61, "In 5s": 28, "La 4f": 4, "La 5d": 2, "In 5p": 1, "the rest": 4}, "shares_within_0.3_eV_of_the_conduction_band_bottom_percent": {"La 5d": 40, "In 5p": 27, "La 4f": 10, "Se 4p": 9, "the rest": 14}, "shares_of_the_highest_filled_state_percent": {"Se 4p": 61, "In 5s": 31, "La 4f": 4, "the rest": 4}, "shares_of_the_lowest_empty_state_percent": {"La 5d": 40, "In 5p": 31, "Se 4p": 9, "the rest": 20}}, "structure": {"cell": {"a": 4.379, "b": 13.815, "c": 11.713}, "sites": [["La", "4a", 0, 0, 0], ["Mg", "4c", 0, 0.4617, 0.25], ["In", "4c", 0, 0.751, 0.25], ["Se", "4c", 0, 0.0669, 0.25], ["Se", "8f", 0, 0.3632, 0.068]], "relaxed_in": "r²SCAN+rVV10", "starting_structure": "a calculated one from the Open Quantum Materials Database"}, "ground_state": {"method": "r²SCAN+rVV10", "program": "our DFT code", "energy_above_hull_meV_per_atom": 161, "magnetic_order": "none"}, "notes_on_the_results": {"notes": ["Part of La 5d lies far down, among the s bands, which pull its lower mark down to −11.1 eV, and can pull its centre too, which comes out at −3.26 eV, so neither is given as a value.", "Part of In 5p lies far down, among the s bands, which pull its lower mark down to −12.2 eV, and can pull its centre too, which comes out at −3.85 eV, so neither is given as a value."]}, "run_times": {"this_property": ["Our DFT code, r²SCAN+rVV10 single point with density of states (12 atoms, 108 k-points, 845-point k-mesh for the density of states): 36 s on 16 vCPUs (AMD EPYC)."]}}